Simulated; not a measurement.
{"material": "amorphous SiO₂/largely crystalline HfO₂ with an oxide layer of 75% P and 25% Pr", "family": "dipole layers between amorphous silica and largely crystalline hafnia", "design": {"dopant": "P", "codopant": "Pr", "share": 25}, "added_cations_1e14_per_cm2": {"P": 5.44, "Pr": 1.81}, "method": "Learned potentials made this structure. NEP89 quenched the two films, and PET-MAD relaxed them, and then, with every mass set to 25 u, melted the middle of the stack at 5000 K, held it at 3200 K for 4.5 ps, cooled it to 1400 K in 9 ps and then to 100 K, and relaxed it. r²SCAN in our DFT code at 500 eV (PAW, Γ point, dipole correction) then relaxed it for up to 12 steps, towards 0.12 eV/Å. Atoms tagged 0 stayed where the potentials put them, and those tagged 2 moved as one body. The undoped stacks' and crystalline oxides' values were calculated beforehand in our DFT code, with the same PAW files. A threshold shift is the vacuum step of a blank, which is the same stack with a layer of HfO₂, less this stack's. The learned potential is poor for open 4f shells, so it melted La in place of Pr, and only the DFT relaxation tells the two apart. There Pr is trivalent, with its 4f electrons held in the core, so their levels are left out of the gap. In trials with P alone, no chain of bonds joined the silica to the hafnia in 3 of 16 cells. The shift of such a cell is that of two separate faces with the oxide between them, and not of a bonded gate stack.", "check_against_measurements": "This method missed its check: for six elements, differences between mean shifts were 0.32 V off, where 0.25 was allowed and predicting no change gives 0.44. That supports a large change's direction, and not its size. The other quantities are unchecked. No measured shift was compared for P. No measured shift was compared for Pr.", "limits": "There is no silicon channel, gate metal or fixed charge, and the layer was put at the interface by hand. The potentials have no explicit long-range electrostatics. PET-MAD's energies favour large dipoles more than r²SCAN's do, so it probably exaggerates differences between layers. The slab's free faces can set its gap. The melt's height is fixed by an assumed volume for each oxide, which the added thickness mostly repeats.", "note": "This is one small glass. Its step scatters from glass to glass by 0.6 to 1.2 V, depending on the layer, so only the mean of many is a prediction. A state's shares are as our DFT code divides it among the atoms, and another division would give other shares.", "caution": "Some of these results are doubtful; see the notes after them.", "zero_of_the_shifts": "The blank only adds HfO₂ to HfO₂, which should shift nothing, yet its vacuum step lies 0.26 ± 0.05 V from that of the stack with no layer, for an unknown cause. So the zero of these shifts is unsure by about that much, and those from the blank were mostly more negative than the measured ones.", "threshold_shift_of_all_cells_V": {"mean": -0.481, "standard_error": 0.098, "cells": 127, "mean_from_the_stack_with_no_layer": -0.208}, "r2SCAN": {"vacuum_step_hafnia_less_silica_eV": 0.243, "slab_gap_eV": 3.88, "highest_filled_state_shares": {"O": 0.95, "Si": 0.0, "Hf": 0.05, "P": 0.0, "Pr": 0.0}, "lowest_empty_state_shares": {"O": 0.72, "Si": 0.23, "Hf": 0.02, "P": 0.01, "Pr": 0.02}, "threshold_shift_V": -1.533, "largest_force_left_eV_per_angstrom": 0.213, "dopants": {"P": {"effective_coordination_number": 3.91, "oxygen_bond_angstrom": 1.536, "share_of_its_oxygens_on_Si": 0.0, "share_of_its_oxygens_on_Hf": 0.62}, "Pr": {"effective_coordination_number": 4.87, "oxygen_bond_angstrom": 2.362, "share_of_its_oxygens_on_Si": 0.0, "share_of_its_oxygens_on_Hf": 0.5}}, "Si_O_Si_bridges": 48, "oxygens_on_one_Si": 0, "O_O_bonds": 0}, "structure_from_the_learned_potentials": {"cell_angstrom": [10.5, 10.5, 30.0], "elements": "O O O Si O Si Si Si Si O O O Si O O Si O O Si O Si O O Si O Si O Si O Si O O O O O Si O O Si O Si O O O O O O Si O O O O O O O Si O Si Si Si Si O Si O O O O O Si O O O O Hf O Hf Hf O O O O O O O O O Hf Hf O O O Hf O Hf O O O O Hf O Hf O O O Hf O Hf Hf O O O O Hf Hf Hf O Hf Hf O Hf O O O Hf Hf Hf O O O Hf O Hf O O O O O O O O Hf O O O O O P O O O Pr O P O O P O O P Pr O P O O O O P O O O", "tags": "10100111100101111100001100001000111111010101001000010001111010110101010022122122122221112121112222212211211121221221111211112212122111212111122211111111111111111111111111", "positions_angstrom": [[2.935, 5.314, 10.061], [8.64, 5.703, 7.496], [2.195, 9.794, 9.14], [5.654, 4.928, 6.687], [6.681, 10.021, 8.796], [5.963, 0.94, 9.061], [0.616, 4.224, 11.806], [2.599, 6.316, 11.309], [1.646, 4.828, 9.172], [6.353, 4.644, 8.133], [8.553, 8.902, 7.378], [9.623, 4.504, 12.288], [1.719, 0.686, 8.478], [8.251, 0.956, 12.047], [7.846, 6.212, 11.822], [9.23, 10.308, 11.364], [4.603, 0.687, 9.924], [0.241, 0.24, 11.826], [2.967, 1.622, 5.908], [2.766, 3.223, 5.597], [8.082, 9.222, 8.876], [2.188, 3.916, 7.966], [7.924, 7.855, 9.74], [1.351, 1.4, 11.404], [8.873, 7.211, 5.349], [7.969, 4.474, 8.343], [9.904, 9.843, 5.337], [2.728, 4.519, 6.551], [2.495, 3.738, 15.945], [0.227, 0.651, 5.878], [0.451, 7.987, 6.719], [4.494, 1.259, 5.415], [7.247, 3.499, 12.038], [9.104, 10.171, 9.756], [8.349, 4.51, 9.893], [2.797, 8.324, 9.33], [1.326, 1.571, 9.786], [6.258, 8.176, 11.757], [8.563, 2.838, 5.955], [2.867, 1.165, 11.878], [8.208, 5.837, 5.926], [6.91, 1.87, 10.001], [2.876, 1.287, 7.502], [5.566, 1.422, 12.216], [8.455, 3.114, 7.569], [5.592, 3.574, 5.821], [0.62, 4.146, 10.187], [9.53, 8.482, 6.165], [0.432, 0.506, 7.494], [6.58, 5.996, 5.878], [1.726, 0.815, 5.216], [1.935, 7.621, 10.558], [4.114, 5.325, 6.812], [0.811, 6.047, 8.505], [7.326, 1.817, 5.54], [7.744, 7.74, 11.354], [4.223, 9.594, 12.11], [4.33, 0.603, 11.539], [4.694, 8.199, 11.461], [1.43, 6.865, 7.253], [6.987, 1.952, 11.627], [1.761, 5.754, 6.102], [8.232, 4.681, 11.498], [0.963, 2.718, 12.266], [8.563, 4.352, 5.27], [3.912, 6.894, 12.078], [5.712, 1.647, 7.654], [4.336, 8.257, 9.865], [5.797, 2.002, 6.083], [8.78, 8.859, 12.016], [2.737, 7.598, 7.883], [9.898, 2.016, 5.574], [8.232, 2.931, 22.97], [9.705, 9.93, 24.355], [4.748, 0.655, 20.128], [9.707, 2.93, 24.355], [1.868, 8.18, 23.252], [6.925, 8.056, 21.135], [0.501, 4.678, 24.723], [2.981, 6.43, 22.967], [2.999, 10.467, 18.192], [5.702, 6.432, 22.773], [8.56, 1.181, 24.784], [3.309, 4.68, 24.781], [8.23, 6.433, 22.971], [2.167, 6.216, 15.384], [10.137, 9.709, 20.836], [3.058, 9.835, 20.229], [0.5, 8.181, 24.726], [8.53, 10.303, 19.683], [5.701, 9.93, 22.774], [6.448, 9.913, 20.381], [6.526, 4.79, 21.053], [0.045, 6.165, 20.764], [0.455, 2.929, 22.767], [5.749, 1.18, 24.73], [2.983, 2.93, 22.967], [8.561, 8.182, 24.784], [4.455, 2.929, 24.357], [10.086, 1.601, 20.457], [7.118, 1.181, 23.259], [3.308, 1.181, 24.78], [8.046, 8.729, 16.418], [1.752, 8.519, 21.119], [7.12, 4.681, 23.257], [4.464, 5.291, 15.778], [7.603, 4.59, 19.249], [1.509, 9.461, 17.412], [0.452, 9.929, 22.768], [0.091, 0.241, 16.769], [0.453, 6.431, 22.768], [8.562, 4.683, 24.783], [6.298, 5.717, 16.625], [7.116, 8.182, 23.26], [1.87, 4.678, 23.252], [2.097, 0.975, 21.15], [5.483, 6.688, 20.606], [5.388, 2.566, 20.667], [0.611, 9.902, 19.121], [4.452, 9.93, 24.358], [9.578, 7.888, 20.805], [1.458, 4.65, 21.185], [3.498, 3.029, 19.954], [9.688, 1.208, 18.544], [1.869, 1.181, 23.251], [9.706, 6.431, 24.355], [9.414, 2.53, 15.509], [5.75, 4.68, 24.728], [9.208, 4.852, 20.352], [4.453, 6.429, 24.358], [5.704, 2.929, 22.773], [9.027, 6.764, 16.107], [2.813, 7.901, 18.229], [6.524, 9.176, 18.459], [3.308, 8.18, 24.779], [6.903, 1.225, 21.224], [0.5, 1.181, 24.723], [4.619, 8.599, 20.428], [5.973, 5.85, 18.779], [8.153, 6.082, 17.735], [1.312, 2.73, 20.503], [2.98, 9.93, 22.968], [8.229, 9.931, 22.971], [5.748, 8.18, 24.732], [2.927, 5.4, 17.706], [1.999, 8.764, 15.367], [8.923, 3.633, 16.436], [7.038, 1.162, 14.767], [9.774, 4.862, 16.08], [3.531, 6.195, 19.968], [3.378, 2.255, 17.818], [6.444, 2.984, 19.1], [3.008, 5.112, 16.149], [5.731, 7.676, 16.659], [7.4, 3.923, 16.356], [1.197, 7.48, 15.428], [9.096, 3.228, 17.955], [1.131, 6.304, 19.08], [6.54, 1.056, 16.205], [9.186, 0.381, 14.96], [7.814, 0.948, 17.084], [6.597, 8.868, 16.994], [5.899, 10.058, 16.233], [1.108, 2.297, 18.56], [7.438, 6.321, 15.134], [1.615, 5.44, 12.277], [2.604, 6.522, 18.833], [0.492, 7.568, 16.829], [5.408, 1.937, 16.611], [0.044, 7.261, 14.479]]}, "structure_after_r2SCAN": {"cell_angstrom": [10.5, 10.5, 30.0], "elements": "O O O Si O Si Si Si Si O O O Si O O Si O O Si O Si O O Si O Si O Si O Si O O O O O Si O O Si O Si O O O O O O Si O O O O O O O Si O Si Si Si Si O Si O O O O O Si O O O O Hf O Hf Hf O O O O O O O O O Hf Hf O O O Hf O Hf O O O O Hf O Hf O O O Hf O Hf Hf O O O O Hf Hf Hf O Hf Hf O Hf O O O Hf Hf Hf O O O Hf O Hf O O O O O O O O Hf O O O O O P O O O Pr O P O O P O O P Pr O P O O O O P O O O", "tags": "10100111100101111100001100001000111111010101001000010001111010110101010022122122122221112121112222212211211121221221111211112212122111212111122211111111111111111111111111", "positions_angstrom": [[2.952, 5.333, 10.046], [8.64, 5.703, 7.496], [2.174, 9.793, 9.142], [5.654, 4.928, 6.687], [6.681, 10.021, 8.796], [5.972, 0.948, 9.077], [0.607, 4.236, 11.816], [2.61, 6.32, 11.309], [1.662, 4.835, 9.174], [6.353, 4.644, 8.133], [8.553, 8.902, 7.378], [9.604, 4.548, 12.229], [1.719, 0.686, 8.478], [8.353, 1.022, 11.962], [7.791, 6.242, 11.788], [9.263, 10.303, 11.325], [4.595, 0.704, 9.923], [0.28, 0.243, 11.798], [2.967, 1.622, 5.908], [2.766, 3.223, 5.597], [8.082, 9.222, 8.876], [2.188, 3.916, 7.966], [7.903, 7.858, 9.727], [1.367, 1.415, 11.38], [8.873, 7.211, 5.349], [7.969, 4.474, 8.343], [9.904, 9.843, 5.337], [2.728, 4.519, 6.551], [3.13, 5.086, 15.64], [0.227, 0.651, 5.878], [0.451, 7.987, 6.719], [4.494, 1.259, 5.415], [7.182, 3.579, 11.909], [9.143, 10.163, 9.715], [8.415, 4.551, 9.86], [2.793, 8.326, 9.33], [1.336, 1.595, 9.77], [6.251, 8.252, 11.733], [8.563, 2.838, 5.955], [2.885, 1.26, 11.867], [8.208, 5.837, 5.926], [6.898, 1.858, 10.04], [2.876, 1.287, 7.502], [5.59, 1.385, 12.241], [8.455, 3.114, 7.569], [5.592, 3.574, 5.821], [0.677, 4.114, 10.203], [9.53, 8.482, 6.165], [0.432, 0.506, 7.494], [6.58, 5.996, 5.878], [1.726, 0.815, 5.216], [1.936, 7.618, 10.553], [4.114, 5.325, 6.812], [0.811, 6.047, 8.505], [7.326, 1.817, 5.54], [7.732, 7.777, 11.35], [4.162, 9.614, 12.061], [4.334, 0.63, 11.537], [4.689, 8.225, 11.44], [1.43, 6.865, 7.253], [7.007, 1.98, 11.688], [1.761, 5.754, 6.102], [8.206, 4.732, 11.452], [0.858, 2.684, 12.306], [8.563, 4.352, 5.27], [3.932, 6.904, 12.045], [5.712, 1.647, 7.654], [4.335, 8.273, 9.841], [5.797, 2.002, 6.083], [8.793, 8.876, 11.956], [2.737, 7.598, 7.883], [9.898, 2.016, 5.574], [8.972, 3.918, 22.388], [10.446, 10.917, 23.773], [5.46, 1.662, 19.518], [10.447, 3.917, 23.773], [2.608, 9.166, 22.67], [7.656, 9.052, 20.528], [1.241, 5.665, 24.14], [3.721, 7.416, 22.385], [3.714, 11.697, 17.446], [6.442, 7.418, 22.191], [9.3, 2.168, 24.201], [4.049, 5.667, 24.199], [8.97, 7.42, 22.389], [2.886, 7.446, 14.718], [10.936, 10.711, 20.255], [3.782, 10.844, 19.549], [1.241, 9.167, 24.144], [9.3, 11.318, 19.069], [6.441, 10.917, 22.192], [7.164, 10.926, 19.794], [7.236, 5.777, 20.449], [0.775, 7.166, 20.161], [1.195, 3.916, 22.185], [6.489, 2.166, 24.148], [3.723, 3.917, 22.385], [9.301, 9.169, 24.202], [5.195, 3.916, 23.775], [10.825, 2.611, 19.954], [7.858, 2.168, 22.677], [4.048, 2.168, 24.198], [8.65, 9.944, 15.726], [2.476, 9.551, 20.528], [7.86, 5.668, 22.675], [5.172, 6.434, 15.043], [8.254, 5.626, 18.632], [2.2, 10.696, 16.773], [1.192, 10.916, 22.186], [0.69, 1.382, 16.21], [1.193, 7.417, 22.186], [9.302, 5.67, 24.2], [6.95, 6.899, 16.057], [7.856, 9.168, 22.678], [2.61, 5.665, 22.67], [2.826, 1.945, 20.559], [6.197, 7.711, 20.06], [6.111, 3.564, 20.098], [1.392, 11.03, 18.539], [5.192, 10.916, 23.776], [10.344, 8.901, 20.2], [2.178, 5.669, 20.597], [4.223, 4.068, 19.434], [10.413, 2.275, 18.059], [2.609, 2.167, 22.669], [10.446, 7.417, 23.773], [10.019, 3.74, 14.921], [6.49, 5.666, 24.145], [9.89, 5.926, 19.71], [5.193, 7.416, 23.775], [6.444, 3.916, 22.191], [9.707, 7.94, 15.618], [3.4, 9.247, 17.953], [7.203, 10.343, 17.824], [4.048, 9.167, 24.197], [7.628, 2.223, 20.63], [1.24, 2.168, 24.141], [5.362, 9.634, 19.856], [6.632, 6.888, 18.191], [8.79, 7.34, 17.202], [2.064, 3.737, 19.975], [3.72, 10.917, 22.386], [8.969, 10.918, 22.389], [6.488, 9.167, 24.15], [3.906, 7.04, 17.007], [2.654, 9.975, 14.738], [9.6, 4.774, 15.941], [7.547, 2.238, 14.064], [10.441, 6.024, 15.64], [4.223, 7.323, 19.421], [4.07, 3.464, 17.26], [7.098, 4.005, 18.492], [3.754, 6.422, 15.57], [6.366, 8.84, 16.051], [8.075, 5.113, 15.971], [1.873, 8.678, 14.817], [9.794, 4.279, 17.42], [1.88, 7.3, 18.433], [7.059, 2.205, 15.516], [9.755, 1.559, 14.425], [8.333, 2.146, 16.371], [7.22, 10.056, 16.355], [6.427, 11.214, 15.633], [1.81, 3.379, 18.034], [8.158, 7.445, 14.599], [1.642, 5.417, 12.271], [3.312, 7.756, 18.316], [1.237, 8.728, 16.247], [5.942, 3.136, 15.838], [0.713, 8.432, 13.893]]}, "notes_on_the_results": {"known_limit": "Where our DFT code holds a lanthanide's 4f shell in the core, it uses pslibrary's PAW files with an added f projector. That projector was set by agreement with VASP, so a repeat in VASP isn't wholly independent. "}, "run_times": ["melt and quench of 2 cells with the learned potential PET-MAD, 64 runs (170 atoms): 2,153 to 7,219 s each on 4 vCPUs (AMD EPYC, Intel Xeon).", "r²SCAN relaxation in our DFT code, 128 runs (170 atoms): 154 to 1,458 s each on 16 vCPUs (AMD EPYC, Intel Xeon).", "HSE06 single point in our DFT code, 4 runs (170 atoms): 589 to 889 s each on 16 vCPUs (AMD EPYC, Intel Xeon)."]}